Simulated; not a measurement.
{"material": "amorphous SiO₂/largely crystalline HfO₂ with an oxide layer of 75% Lu and 25% Ge", "family": "dipole layers between amorphous silica and largely crystalline hafnia", "design": {"dopant": "Ge", "codopant": "Lu", "share": 75}, "added_cations_1e14_per_cm2": {"Ge": 1.81, "Lu": 5.44}, "method": "Learned potentials made this structure. NEP89 quenched the two films, and PET-MAD relaxed them, and then, with every mass set to 25 u, melted the middle of the stack at 5000 K, held it at 3200 K for 4.5 ps, cooled it to 1400 K in 9 ps and then to 100 K, and relaxed it. r²SCAN at 500 eV (PAW, Γ point, dipole correction) then relaxed it for up to 12 steps, towards 0.12 eV/Å. Atoms tagged 0 stayed where the potentials put them, and those tagged 2 moved as one body. The undoped stacks' and crystalline oxides' values were calculated beforehand in the DFT code, with the same PAW files. A threshold shift is the vacuum step of a blank, which is the same stack with a layer of HfO₂, less this stack's.", "check_against_measurements": "This method missed its check: for six elements, differences between mean shifts were 0.32 V off, where 0.25 was allowed and predicting no change gives 0.44. That supports a large change's direction, and not its size. The other quantities are unchecked. No measured shift was compared for Ge. No measured shift was compared for Lu.", "limits": "There is no silicon channel, gate metal or fixed charge, and the layer was put at the interface by hand. The potentials have no explicit long-range electrostatics. PET-MAD's energies favour large dipoles more than r²SCAN's do, so it probably exaggerates differences between layers. The slab's free faces can set its gap. The melt's height is fixed by an assumed volume for each oxide, which the added thickness mostly repeats.", "note": "This is one small glass. Its step scatters from glass to glass by 0.6 to 1.2 V, depending on the layer, so only the mean of many is a prediction. A state's shares are as the DFT code divides it among the atoms, and another division would give other shares.", "zero_of_the_shifts": "The blank only adds HfO₂ to HfO₂, which should shift nothing, yet its vacuum step lies 0.26 ± 0.05 V from that of the stack with no layer, for an unknown cause. So the zero of these shifts is unsure by about that much, and those from the blank were mostly more negative than the measured ones. This layer's mean shift is negative from the blank and positive from the stack with no layer, so the calculation doesn't show which way it moves a threshold.", "threshold_shift_of_all_cells_V": {"mean": -0.256, "standard_error": 0.082, "cells": 127, "mean_from_the_stack_with_no_layer": 0.015}, "r2SCAN": {"vacuum_step_hafnia_less_silica_eV": -1.053, "slab_gap_eV": 3.855, "highest_filled_state_shares": {"O": 0.94, "Si": 0.0, "Hf": 0.05, "Lu": 0.0, "Ge": 0.0}, "lowest_empty_state_shares": {"O": 0.43, "Si": 0.0, "Hf": 0.57, "Lu": 0.0, "Ge": 0.0}, "threshold_shift_V": -0.622, "largest_force_left_eV_per_angstrom": 0.061, "dopants": {"Ge": {"effective_coordination_number": 4.36, "oxygen_bond_angstrom": 1.781, "share_of_its_oxygens_on_Si": 0.33, "share_of_its_oxygens_on_Hf": 0.56}, "Lu": {"effective_coordination_number": 5.42, "oxygen_bond_angstrom": 2.215, "share_of_its_oxygens_on_Si": 0.59, "share_of_its_oxygens_on_Hf": 0.52}}, "Si_O_Si_bridges": 38, "oxygens_on_one_Si": 20, "O_O_bonds": 0}, "structure_from_the_learned_potentials": {"cell_angstrom": [10.5, 10.5, 29.0], "elements": "O O O Si O O O Si Si Si O O O O Si O O O O O O O O O O Si Si O O O Si Si O Si O O Si O O O Si Si Si O Si O O Si O O O O O O O O Si O Si O O Si Si O Si O Si Si O Si O O O Hf O O Hf O O Hf O O O Hf O O Hf Hf Hf O O Hf Hf O O O Hf Hf O O O O O O O Hf O Hf Hf Hf O O O O O O O Hf O O Hf O O Hf O Hf O O O Hf Hf O Hf O O O O O O O O Hf Hf O O Lu O Ge O O O O O O O O Lu Lu Lu Ge O Lu Lu O O", "tags": "100111011010110110000010100110101110001000001010011100100010110000110111221221111112122221112211212222122111121212221111221121111111212112222121111111111111111111111", "positions_angstrom": [[9.394, 10.256, 12.434], [8.244, 7.063, 5.068], [1.873, 1.411, 6.887], [1.614, 5.043, 11.038], [3.357, 9.347, 16.103], [2.361, 6.062, 9.99], [1.326, 9.439, 7.156], [7.152, 6.107, 10.801], [10.223, 2.895, 9.558], [7.905, 9.722, 8.363], [9.188, 2.124, 13.324], [9.821, 8.393, 6.346], [7.512, 8.494, 13.201], [2.624, 5.122, 12.304], [4.308, 3.884, 6.276], [2.493, 0.53, 11.804], [6.086, 2.231, 9.493], [9.495, 9.501, 8.693], [7.973, 9.884, 5.152], [5.726, 4.216, 5.553], [7.394, 2.097, 5.42], [3.8, 10.243, 7.381], [1.578, 1.442, 14.176], [7.485, 3.846, 7.469], [7.287, 5.855, 9.183], [7.238, 3.66, 5.856], [0.405, 1.994, 6.636], [1.02, 3.693, 10.306], [5.841, 6.894, 11.405], [1.698, 5.361, 7.623], [6.323, 0.881, 10.365], [2.68, 9.256, 8.004], [4.346, 3.92, 10.494], [3.423, 10.019, 10.936], [9.711, 1.8, 10.646], [7.784, 0.582, 7.482], [1.443, 4.853, 6.092], [3.001, 4.612, 5.582], [8.522, 6.925, 11.139], [8.394, 4.509, 5.078], [8.338, 4.94, 8.327], [3.43, 1.327, 7.277], [1.965, 6.646, 8.562], [0.536, 7.417, 8.619], [8.901, 9.173, 13.558], [4.382, 4.26, 7.88], [9.246, 4.17, 9.406], [0.031, 8.687, 7.749], [7.431, 8.528, 7.325], [2.609, 9.709, 9.568], [4.949, 0.145, 10.911], [7.318, 1.279, 11.627], [0.649, 3.451, 6.0], [0.347, 5.81, 5.289], [7.05, 10.073, 9.672], [4.195, 2.248, 6.189], [9.213, 5.822, 5.604], [9.158, 5.789, 7.231], [5.84, 3.767, 15.337], [9.852, 1.128, 5.756], [7.381, 3.373, 15.446], [2.551, 0.458, 13.423], [8.248, 0.815, 5.928], [3.086, 7.684, 7.943], [8.273, 8.459, 5.909], [10.147, 2.132, 8.032], [1.951, 8.978, 15.459], [4.708, 3.176, 9.159], [3.798, 1.894, 8.749], [8.945, 1.242, 11.985], [1.992, 9.407, 13.842], [7.048, 4.683, 11.572], [9.155, 1.048, 21.656], [5.232, 9.884, 22.357], [5.131, 1.882, 19.733], [3.958, 2.742, 23.555], [5.431, 6.205, 22.045], [7.195, 6.836, 21.053], [9.391, 8.075, 21.062], [3.141, 4.702, 19.613], [3.431, 1.191, 17.434], [10.089, 7.999, 13.369], [7.763, 2.394, 19.209], [2.851, 7.767, 23.301], [10.015, 4.168, 17.927], [1.063, 4.418, 21.862], [5.325, 2.672, 22.014], [7.785, 1.005, 23.193], [0.394, 6.414, 21.844], [9.962, 5.78, 20.107], [3.06, 4.54, 15.309], [3.425, 1.055, 19.43], [2.611, 4.421, 23.164], [3.412, 9.722, 23.75], [8.924, 3.846, 21.479], [4.714, 6.208, 19.823], [10.493, 2.616, 22.122], [3.09, 3.306, 16.878], [6.03, 8.153, 22.846], [6.88, 5.992, 23.542], [3.817, 4.325, 21.519], [6.346, 4.39, 21.638], [9.53, 7.77, 18.038], [8.745, 9.526, 23.155], [1.157, 8.362, 22.392], [7.935, 7.829, 19.43], [2.294, 2.818, 19.072], [3.3, 7.83, 19.282], [5.749, 5.83, 18.037], [8.006, 7.626, 22.716], [1.626, 8.174, 18.226], [9.154, 2.675, 23.674], [5.536, 5.266, 16.053], [1.48, 2.751, 23.727], [1.582, 6.176, 23.606], [1.135, 0.759, 22.186], [1.848, 7.345, 15.234], [6.861, 0.697, 19.341], [10.149, 1.121, 17.584], [4.836, 2.578, 15.867], [10.242, 9.855, 21.593], [3.885, 7.795, 21.643], [6.772, 9.342, 20.305], [4.624, 0.393, 15.924], [6.169, 0.062, 23.932], [7.33, 9.329, 16.577], [0.632, 10.141, 19.825], [3.901, 9.666, 19.537], [9.052, 5.385, 13.658], [3.597, 6.317, 15.713], [8.745, 4.103, 19.516], [0.737, 9.801, 16.112], [7.917, 4.318, 23.04], [8.364, 9.88, 18.392], [6.448, 0.943, 21.628], [2.023, 6.374, 20.15], [5.902, 9.41, 15.197], [6.679, 2.757, 23.523], [9.31, 6.051, 23.052], [3.835, 0.945, 21.679], [4.036, 6.033, 23.564], [0.013, 9.575, 18.074], [2.71, 1.141, 23.325], [4.561, 4.153, 18.263], [4.186, 6.938, 13.852], [2.166, 7.341, 12.906], [1.202, 2.703, 16.578], [9.491, 6.55, 12.517], [2.263, 5.106, 17.765], [4.154, 7.106, 17.522], [4.093, 0.455, 13.932], [10.431, 2.673, 19.946], [0.536, 6.139, 11.72], [7.543, 5.607, 18.806], [5.624, 4.0, 13.744], [6.753, 7.763, 17.658], [10.406, 1.314, 15.355], [7.822, 3.774, 13.381], [4.798, 5.058, 12.144], [0.406, 2.617, 18.237], [3.551, 8.629, 11.786], [5.452, 8.529, 13.053], [0.486, 6.21, 18.337], [6.174, 0.289, 17.38], [8.806, 9.843, 15.084]]}, "structure_after_r2SCAN": {"cell_angstrom": [10.5, 10.5, 29.0], "elements": "O O O Si O O O Si Si Si O O O O Si O O O O O O O O O O Si Si O O O Si Si O Si O O Si O O O Si Si Si O Si O O Si O O O O O O O O Si O Si O O Si Si O Si O Si Si O Si O O O Hf O O Hf O O Hf O O O Hf O O Hf Hf Hf O O Hf Hf O O O Hf Hf O O O O O O O Hf O Hf Hf Hf O O O O O O O Hf O O Hf O O Hf O Hf O O O Hf Hf O Hf O O O O O O O O Hf Hf O O Lu O Ge O O O O O O O O Lu Lu Lu Ge O Lu Lu O O", "tags": "100111011010110110000010100110101110001000001010011100100010110000110111221221111112122221112211212222122111121212221111221121111111212112222121111111111111111111111", "positions_angstrom": [[9.441, 10.244, 12.464], [8.244, 7.063, 5.068], [1.873, 1.411, 6.887], [1.556, 4.931, 10.989], [3.156, 9.002, 15.863], [2.282, 6.079, 10.027], [1.326, 9.439, 7.156], [7.069, 6.054, 10.754], [10.199, 2.863, 9.529], [7.905, 9.722, 8.363], [9.224, 2.096, 13.267], [9.821, 8.393, 6.346], [7.352, 8.662, 12.835], [2.545, 4.993, 12.248], [4.308, 3.884, 6.276], [2.468, 0.558, 11.757], [6.088, 2.264, 9.5], [9.495, 9.501, 8.693], [7.973, 9.884, 5.152], [5.726, 4.216, 5.553], [7.394, 2.097, 5.42], [3.8, 10.243, 7.381], [1.775, 1.242, 14.309], [7.485, 3.846, 7.469], [7.248, 5.83, 9.139], [7.238, 3.66, 5.856], [0.405, 1.994, 6.636], [1.037, 3.601, 10.207], [5.746, 6.829, 11.299], [1.698, 5.361, 7.623], [6.315, 0.895, 10.35], [2.68, 9.256, 8.004], [4.237, 3.915, 10.441], [3.394, 10.068, 10.858], [9.697, 1.757, 10.608], [7.784, 0.582, 7.482], [1.443, 4.853, 6.092], [3.001, 4.612, 5.582], [8.454, 6.824, 11.114], [8.394, 4.509, 5.078], [8.338, 4.94, 8.327], [3.43, 1.327, 7.277], [1.965, 6.646, 8.562], [0.536, 7.417, 8.619], [8.743, 9.095, 13.429], [4.382, 4.26, 7.88], [9.243, 4.159, 9.404], [0.031, 8.687, 7.749], [7.431, 8.528, 7.325], [2.533, 9.787, 9.521], [4.912, 0.19, 10.835], [7.322, 1.278, 11.619], [0.649, 3.451, 6.0], [0.347, 5.81, 5.289], [7.045, 10.092, 9.66], [4.195, 2.248, 6.189], [9.213, 5.822, 5.604], [9.158, 5.789, 7.231], [5.594, 3.426, 15.158], [9.852, 1.128, 5.756], [7.145, 3.098, 15.329], [2.562, 0.27, 13.345], [8.248, 0.815, 5.928], [3.086, 7.684, 7.943], [8.273, 8.459, 5.909], [10.147, 2.132, 8.032], [1.745, 8.705, 15.193], [4.7, 3.176, 9.147], [3.798, 1.894, 8.749], [8.951, 1.198, 11.945], [1.833, 9.264, 13.61], [6.968, 4.63, 11.533], [8.605, 0.663, 21.366], [4.682, 9.5, 22.067], [4.682, 1.474, 19.463], [3.408, 2.357, 23.264], [4.881, 5.821, 21.754], [6.67, 6.38, 20.766], [8.898, 7.654, 20.868], [2.577, 4.306, 19.324], [3.106, 0.839, 17.143], [9.88, 7.889, 13.288], [7.308, 1.978, 18.963], [2.301, 7.383, 23.01], [9.541, 3.763, 17.654], [0.513, 4.033, 21.571], [4.775, 2.287, 21.724], [7.235, 0.621, 22.902], [-0.156, 6.03, 21.554], [9.318, 5.593, 19.672], [2.768, 4.263, 15.062], [2.998, 0.657, 19.136], [2.061, 4.036, 22.873], [2.862, 9.338, 23.459], [8.415, 3.523, 21.188], [4.151, 5.813, 19.566], [9.943, 2.232, 21.831], [2.722, 2.938, 16.535], [5.48, 7.769, 22.556], [6.33, 5.608, 23.251], [3.267, 3.94, 21.228], [5.796, 4.006, 21.347], [8.973, 7.458, 17.401], [8.195, 9.142, 22.864], [0.607, 7.978, 22.101], [7.582, 7.272, 19.223], [1.812, 2.367, 18.83], [2.774, 7.426, 19.024], [5.246, 5.47, 17.837], [7.456, 7.242, 22.425], [1.128, 7.747, 17.905], [8.604, 2.29, 23.384], [5.22, 4.923, 15.848], [0.93, 2.366, 23.436], [1.032, 5.792, 23.315], [0.585, 0.374, 21.896], [1.644, 7.098, 14.852], [6.49, 0.244, 19.192], [9.848, 0.747, 17.319], [4.59, 2.227, 15.642], [9.692, 9.471, 21.302], [3.335, 7.41, 21.352], [6.44, 8.898, 20.165], [4.459, 0.032, 15.806], [5.619, -0.322, 23.642], [7.132, 8.826, 16.501], [0.156, 9.652, 19.561], [3.422, 9.248, 19.268], [8.883, 5.277, 13.662], [3.352, 6.037, 15.374], [8.246, 3.678, 19.212], [0.536, 9.496, 15.864], [7.367, 3.934, 22.749], [8.049, 9.487, 18.311], [5.898, 0.559, 21.337], [1.46, 5.979, 19.885], [5.74, 8.952, 15.093], [6.129, 2.373, 23.232], [8.76, 5.666, 22.761], [3.285, 0.561, 21.388], [3.486, 5.649, 23.273], [-0.39, 9.21, 17.755], [2.16, 0.757, 23.035], [4.039, 3.776, 17.983], [4.06, 6.757, 13.597], [2.113, 7.255, 12.586], [0.801, 2.434, 16.356], [9.389, 6.392, 12.495], [1.706, 4.663, 17.532], [3.654, 6.714, 17.25], [4.13, 0.028, 13.735], [9.946, 2.316, 19.692], [0.411, 5.957, 11.667], [7.051, 5.155, 18.496], [5.454, 3.687, 13.562], [6.254, 7.392, 17.588], [10.293, 1.004, 15.117], [7.697, 3.616, 13.326], [4.734, 5.003, 12.104], [0.014, 2.27, 18.007], [3.498, 8.63, 11.607], [5.312, 8.5, 12.96], [-0.058, 5.833, 17.895], [5.903, -0.17, 17.237], [8.57, 9.624, 14.986]]}, "run_times": ["melt and quench of 2 cells with the learned potential PET-MAD, 64 runs (165 atoms): 2,014 to 6,081 s each on 4 vCPUs (AMD EPYC, Intel Xeon).", "r²SCAN relaxation, 128 runs (165 atoms): 111 to 1,196 s each on 16 vCPUs (AMD EPYC, Intel Xeon).", "HSE06 single point, 4 runs (165 atoms): 721 to 975 s each on 16 vCPUs (AMD EPYC, Intel Xeon)."]}